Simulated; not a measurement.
{"formula": "KLi2BN2", "space_group": "I4/mmm", "property": "spin–orbit splittings at the band edges", "method": {"name": "r²SCAN with spin–orbit coupling", "program": "dft", "known_error": "In our tests on 11 semiconductors with no atom heavier than tellurium, r²SCAN's split-off energies were typically 5% under the measured ones (in Carrier and Wei, arXiv:cond-mat/0403409), while its gaps are usually too narrow, and its spin splittings have had only one test against measurement (Sakano et al., arXiv:1205.3005)."}, "notes": ["The bands, and so the gap, were made self-consistent with spin–orbit coupling, with no atom moved.", "The crystal has an inversion, which with time reversal keeps every level twofold, so no band's spins are split.", "Coordinates of k are in the reciprocal axes of the conventional cell.", "The remaining notes are on the crystal's structure and ground state.", "The gap in r²SCAN is typically 20 to 30% too narrow, by our tests."], "values": {"r²SCAN_gap_without_the_coupling_eV": 3.8, "r²SCAN_gap_with_the_coupling_eV": 3.8, "valence_top_at": "zone-boundary point k = (0, 0, 1)", "conduction_bottom_at": "Γ", "valence_spin_splitting_meV": 0, "valence_spin_splitting_coefficient_α_eV_Å": 0, "conduction_spin_splitting_meV": 0, "conduction_spin_splitting_coefficient_α_eV_Å": 0}, "structure": {"cell": {"a": 3.917, "c": 9.125}, "sites": [["K", "2a", 0, 0, 0], ["Li", "4d", 0, 0.5, 0.25], ["B", "2b", 0, 0, 0.5], ["N", "4e", 0, 0, 0.3532]], "relaxed_in": "r²SCAN", "starting_structure": "a calculated one, made by putting other elements into a structure from the Materials Project or the Crystallography Open Database and relaxing it with the learned potential PET-OMat"}, "ground_state": {"method": "r²SCAN", "program": "dft", "energy_above_hull_meV_per_atom": 0, "magnetic_order": "none"}, "notes_on_the_results": {"notes": ["Without the coupling, neither edge is a threefold level that lies clear of the other bands, so no split-off energy is given."]}, "run_times": {"this_property": ["r²SCAN+SOC single point with band energies (6 atoms, 128 k-points, with a search for the band edges over many further k-points): 5 s on 16 vCPUs (Intel Xeon)."]}}